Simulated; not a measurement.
{"material": "amorphous Ga₀.₈Ti₀.₂O₁.₁₆N₀.₂₉ on SiGe₃", "family": "amorphous insulators on silicon, germanium and other cubic channels", "design": {"channel": "SiGe3", "host": "Ga", "guest": "Ti", "share": 0.2, "nitrogen": 0.2}, "what": "one cell of amorphous Ga₀.₈Ti₀.₂O₁.₁₆N₀.₂₉", "formula": "Ga40Ti10N14O59", "method": "Quenched from the melt with the learned potential PET-MAD, which also gave the vibrations, and relaxed with its cell in r²SCAN (our DFT code). The gap with vibrations is from one snapshot, so its difference from the gap at rest is noisy. A gap is at Γ. It passes over one filled level for every 20 anions, and up to as many empty ones that are spread over fewer than ten atoms. The optical permittivity is from r²SCAN in VASP.", "check_against_measurements": {"summary": "This method failed its check, against internal photoemission from one group on 12 channels and photoemission from seven groups on silicon. Between channels, a change in the insulator's conduction edge over the channel's valence edge was 0.68 eV off (root mean square), where 0.5 was allowed and predicting no change gives 0.70. A change of insulator was 0.69 eV off for electrons, against 0.64, and 0.87 for holes, against 0.92. Without silica, both were about twice as far off as predicting no change. Against internal photoemission, the conduction edges of insulators other than silica lay 0.5 eV too low on silicon, on average, and 0.5 eV too high on germanium. Barriers for holes were 0.7 eV too high on average, and Al₂O₃'s and HfO₂'s on silicon 0.9 to 2.3 eV too high. Nine of the alloy channels weren't compared, SiGe among them. The channel's gap, which the barrier for electrons subtracts, is unchecked, as are the density, the permittivity and the bonds.", "properties": {}}, "caveats": ["By our own rule, a cell is partly crystallised if its cations' strongest Bragg peak is over half a perfect crystal's. Glassy ones have 0.15 to 0.4 of it, and some lie between.", "The hybrid's gaps of these glasses can miss those of real films by about 2 eV either way. Silica's is 9.9 eV against a measured 8.9 (Afanas'ev and Stesmans, 2000)."], "quench_ps": 14.7, "partly_crystallised": false, "density_g_cm3": 4.75, "optical_permittivity_zz": 4.174, "gap_ev": {"r2scan": 2.772, "hse06": 3.748, "dielectric_dependent_pbe0": 4.392, "dielectric_dependent_pbe0_with_vibrations": 4.228}, "cations": {"Ga": {"anions_around": 4.275, "median_bond_angstrom": 1.903}, "Ti": {"anions_around": 5.3, "median_bond_angstrom": 1.931}}, "largest_force_left_ev_angstrom": 0.031, "structure_from_learned_potential": {"lattice_angstrom": [[11.478, 0.0, 0.0], [0.0, 11.478, 0.0], [0.0, 0.0, 11.478]], "sites_fractional": [["Ti", 0.6171, 0.8399, 0.158], ["O", 0.5039, 0.4694, 0.3326], ["N", 0.0256, 0.0166, 0.2491], ["O", 0.467, 0.8394, 0.1504], ["O", 0.134, 0.2804, 0.5722], ["O", 0.4978, 0.0747, 0.6336], ["O", 0.6476, 0.7591, 0.0132], ["Ga", 0.2208, 0.3669, 0.6796], ["N", 0.1836, 0.4084, 0.835], ["O", 0.6643, 0.2864, 0.3258], ["O", 0.8177, 0.4949, 0.2817], ["N", 0.3962, 0.773, 0.9281], ["N", 0.7158, 0.1077, 0.7781], ["N", 0.9579, 0.5551, 0.8377], ["Ga", 0.4115, 0.1372, 0.1077], ["O", 0.8081, 0.7078, 0.3882], ["Ga", 0.082, 0.8872, 0.3417], ["Ga", 0.877, 0.6895, 0.7835], ["Ti", 0.8987, 0.1249, 0.8019], ["Ti", 0.1567, 0.2964, 0.948], ["O", 0.9161, 0.8048, 0.8984], ["Ga", 0.1583, 0.5914, 0.4914], ["Ga", 0.2733, 0.2723, 0.4582], ["Ga", 0.0432, 0.1572, 0.3525], ["Ga", 0.7371, 0.3783, 0.2158], ["Ti", 0.9358, 0.725, 0.4887], ["Ga", 0.1455, 0.4115, 0.2327], ["O", 0.2927, 0.0503, 0.1785], ["O", 0.075, 0.1596, 0.8403], ["Ga", 0.6128, 0.3706, 0.9713], ["Ga", 0.3694, 0.4153, 0.0806], ["Ga", 0.0758, 0.8044, 0.9416], ["O", 0.5534, 0.0968, 0.2206], ["O", 0.2948, 0.1799, 0.7449], ["Ti", 0.1866, 0.0703, 0.7583], ["Ti", 0.4128, 0.6553, 0.613], ["Ga", 0.6459, 0.7498, 0.4024], ["O", 0.3516, 0.3436, 0.5871], ["O", 0.7915, 0.0651, 0.2569], ["O", 0.1163, 0.9433, 0.9957], ["Ga", 0.564, 0.7542, 0.8708], ["O", 0.1416, 0.73, 0.8104], ["Ga", 0.9742, 0.5436, 0.0168], ["N", 0.6315, 0.8805, 0.5765], ["Ti", 0.9348, 0.2287, 0.0532], ["O", 0.0792, 0.6695, 0.029], ["Ga", 0.4683, 0.9247, 0.5746], ["N", 0.9403, 0.8923, 0.4434], ["O", 0.1339, 0.5047, 0.6268], ["N", 0.2296, 0.883, 0.3923], ["Ga", 0.3045, 0.0148, 0.3412], ["Ga", 0.662, 0.0298, 0.6382], ["O", 0.5193, 0.2736, 0.7611], ["Ga", 0.75, 0.2429, 0.4664], ["Ga", 0.8015, 0.6518, 0.2309], ["O", 0.8396, 0.6195, 0.0722], ["O", 0.4395, 0.218, 0.4331], ["O", 0.2862, 0.2139, 0.9772], ["O", 0.6895, 0.0926, 0.4801], ["Ga", 0.4837, 0.2381, 0.5999], ["O", 0.8555, 0.7131, 0.6244], ["O", 0.03, 0.5136, 0.1703], ["Ga", 0.9743, 0.0078, 0.5564], ["Ga", 0.2115, 0.8594, 0.5497], ["O", 0.6472, 0.2221, 0.0241], ["O", 0.034, 0.3234, 0.3132], ["O", 0.2089, 0.3969, 0.0831], ["O", 0.8197, 0.8308, 0.1623], ["Ga", 0.129, 0.5626, 0.7805], ["Ga", 0.6596, 0.7372, 0.6487], ["O", 0.2069, 0.1447, 0.3843], ["O", 0.9219, 0.0056, 0.7078], ["O", 0.3115, 0.6089, 0.7232], ["O", 0.6398, 0.4511, 0.1114], ["O", 0.8262, 0.259, 0.1618], ["Ga", 0.6862, 0.2711, 0.7404], ["O", 0.328, 0.5951, 0.4801], ["O", 0.4464, 0.9769, 0.4152], ["Ga", 0.5497, 0.5595, 0.2], ["O", 0.1018, 0.7374, 0.5421], ["Ga", 0.3652, 0.7242, 0.0851], ["N", 0.9393, 0.1485, 0.4807], ["O", 0.2731, 0.9492, 0.8164], ["Ga", 0.8086, 0.7677, 0.0099], ["O", 0.2748, 0.3791, 0.334], ["O", 0.8712, 0.1191, 0.9658], ["O", 0.721, 0.7185, 0.802], ["Ti", 0.8665, 0.9343, 0.2834], ["O", 0.8598, 0.3646, 0.4918], ["Ga", 0.8886, 0.4065, 0.8227], ["O", 0.5752, 0.6646, 0.5172], ["N", 0.8887, 0.2766, 0.7246], ["Ga", 0.1337, 0.0346, 0.1206], ["N", 0.4658, 0.0873, 0.9572], ["O", 0.6641, 0.8948, 0.3196], ["Ga", 0.6227, 0.048, 0.9039], ["O", 0.7224, 0.3897, 0.853], ["O", 0.0108, 0.7561, 0.2699], ["N", 0.3526, 0.8164, 0.6268], ["O", 0.0827, 0.1903, 0.0888], ["N", 0.3929, 0.5681, 0.1515], ["O", 0.9973, 0.5713, 0.4439], ["O", 0.4547, 0.3778, 0.9493], ["O", 0.6788, 0.9874, 0.0518], ["Ga", 0.4076, 0.9416, 0.9083], ["Ga", 0.9361, 0.4427, 0.3756], ["Ga", 0.4997, 0.308, 0.3179], ["Ga", 0.3486, 0.5296, 0.3306], ["O", 0.4308, 0.2873, 0.1708], ["Ga", 0.5901, 0.0315, 0.3699], ["O", 0.1361, 0.9925, 0.6192], ["N", 0.6362, 0.6868, 0.2416], ["Ti", 0.6931, 0.1213, 0.1372], ["O", 0.9665, 0.3665, 0.9726], ["O", 0.6452, 0.2932, 0.5843], ["Ti", 0.1158, 0.669, 0.1937], ["Ga", 0.4091, 0.2225, 0.8651], ["Ga", 0.9726, 0.2754, 0.5803], ["O", 0.5271, 0.6736, 0.7316], ["O", 0.2317, 0.7657, 0.1597], ["Ga", 0.3001, 0.7653, 0.7891], ["O", 0.1863, 0.5739, 0.3134], ["O", 0.5562, 0.9138, 0.8306]]}, "structure_after_r2scan": {"lattice_angstrom": [[11.789, -0.094, -0.12], [-0.094, 11.491, 0.08], [-0.12, 0.08, 11.376]], "sites_fractional": [["Ti", 0.6246, 0.8351, 0.1566], ["O", 0.4933, 0.4676, 0.3294], ["N", 0.0329, 0.0139, 0.2439], ["O", 0.4789, 0.8269, 0.151], ["O", 0.1257, 0.3056, 0.5569], ["O", 0.4902, 0.0858, 0.64], ["O", 0.659, 0.759, 0.0068], ["Ga", 0.2097, 0.3799, 0.6758], ["N", 0.1671, 0.4075, 0.8326], ["O", 0.6558, 0.3051, 0.3313], ["O", 0.8326, 0.4853, 0.2681], ["N", 0.408, 0.7704, 0.9262], ["N", 0.7091, 0.1201, 0.7887], ["N", 0.9506, 0.5534, 0.8374], ["Ga", 0.3823, 0.1456, 0.092], ["O", 0.8191, 0.6948, 0.3802], ["Ga", 0.0911, 0.8889, 0.3462], ["Ga", 0.8751, 0.6901, 0.7788], ["Ti", 0.8894, 0.1296, 0.8008], ["Ti", 0.1456, 0.2856, 0.9378], ["O", 0.9208, 0.8025, 0.8948], ["Ga", 0.167, 0.5951, 0.4842], ["Ga", 0.2657, 0.2845, 0.458], ["Ga", 0.052, 0.1499, 0.3521], ["Ga", 0.7361, 0.3762, 0.2136], ["Ti", 0.9477, 0.7156, 0.4811], ["Ga", 0.1417, 0.3954, 0.2182], ["O", 0.2859, 0.0487, 0.1758], ["O", 0.0698, 0.1608, 0.8403], ["Ga", 0.605, 0.3576, 0.9741], ["Ga", 0.3642, 0.4148, 0.0766], ["Ga", 0.0789, 0.8053, 0.935], ["O", 0.5753, 0.0998, 0.2563], ["O", 0.2825, 0.1637, 0.7457], ["Ti", 0.1796, 0.055, 0.7803], ["Ti", 0.413, 0.6546, 0.6185], ["Ga", 0.6587, 0.722, 0.3871], ["O", 0.3396, 0.3446, 0.5958], ["O", 0.801, 0.0477, 0.2623], ["O", 0.1117, 0.9541, 0.9751], ["Ga", 0.5698, 0.7628, 0.8698], ["O", 0.1484, 0.725, 0.8108], ["Ga", 0.9773, 0.5433, 0.0173], ["N", 0.6175, 0.9033, 0.5759], ["Ti", 0.9312, 0.2291, 0.0662], ["O", 0.0768, 0.6721, 0.0252], ["Ga", 0.4564, 0.9353, 0.5803], ["N", 0.9483, 0.8855, 0.4398], ["O", 0.1412, 0.5231, 0.6299], ["N", 0.2324, 0.9014, 0.403], ["Ga", 0.31, 0.0279, 0.3447], ["Ga", 0.6514, 0.0428, 0.6527], ["O", 0.5082, 0.278, 0.7636], ["Ga", 0.7273, 0.2634, 0.4737], ["Ga", 0.8065, 0.6415, 0.2225], ["O", 0.8455, 0.6154, 0.0654], ["O", 0.4269, 0.2331, 0.4372], ["O", 0.2769, 0.2051, 0.9692], ["O", 0.6944, 0.1071, 0.496], ["Ga", 0.4718, 0.2469, 0.6006], ["O", 0.8855, 0.7104, 0.6202], ["O", 0.0484, 0.5175, 0.1705], ["Ga", 0.9765, 0.9961, 0.5623], ["Ga", 0.2122, 0.8612, 0.5584], ["O", 0.644, 0.2103, 0.0275], ["O", 0.0279, 0.3115, 0.2952], ["O", 0.2092, 0.386, 0.0749], ["O", 0.8225, 0.824, 0.1604], ["Ga", 0.1114, 0.5622, 0.784], ["Ga", 0.6506, 0.7568, 0.6406], ["O", 0.2125, 0.1556, 0.3774], ["O", 0.9077, 0.0112, 0.7068], ["O", 0.3268, 0.6052, 0.7308], ["O", 0.6336, 0.4425, 0.1105], ["O", 0.8157, 0.2504, 0.1698], ["Ga", 0.669, 0.2767, 0.7462], ["O", 0.3369, 0.588, 0.486], ["O", 0.4475, 0.9866, 0.4198], ["Ga", 0.5461, 0.551, 0.1946], ["O", 0.1092, 0.738, 0.5288], ["Ga", 0.3705, 0.7228, 0.0813], ["N", 0.9648, 0.1349, 0.4837], ["O", 0.2792, 0.9385, 0.8254], ["Ga", 0.8159, 0.7663, 0.0068], ["O", 0.2564, 0.3954, 0.3338], ["O", 0.8728, 0.1271, 0.9693], ["O", 0.7272, 0.733, 0.7841], ["Ti", 0.8864, 0.9256, 0.2772], ["O", 0.8615, 0.3511, 0.4812], ["Ga", 0.8819, 0.403, 0.8246], ["O", 0.5913, 0.6671, 0.5162], ["N", 0.8917, 0.2775, 0.7221], ["Ga", 0.131, 0.0327, 0.113], ["N", 0.4596, 0.0883, 0.9596], ["O", 0.6593, 0.8758, 0.3236], ["Ga", 0.6202, 0.064, 0.9218], ["O", 0.7181, 0.3867, 0.8583], ["O", 0.0235, 0.7658, 0.2598], ["N", 0.3513, 0.8166, 0.6314], ["O", 0.0806, 0.1897, 0.0847], ["N", 0.3918, 0.5663, 0.1459], ["O", 0.0095, 0.5608, 0.4342], ["O", 0.4499, 0.369, 0.9522], ["O", 0.6694, 0.9852, 0.0674], ["Ga", 0.4163, 0.9389, 0.9094], ["Ga", 0.9446, 0.432, 0.3693], ["Ga", 0.4967, 0.3048, 0.3161], ["Ga", 0.3465, 0.5351, 0.3273], ["O", 0.4192, 0.2821, 0.173], ["Ga", 0.6052, 0.0056, 0.4005], ["O", 0.1273, 0.9739, 0.6437], ["N", 0.6464, 0.6691, 0.23], ["Ti", 0.691, 0.1161, 0.1604], ["O", 0.9602, 0.3654, 0.9788], ["O", 0.6312, 0.3106, 0.5901], ["Ti", 0.1266, 0.6776, 0.1897], ["Ga", 0.399, 0.2133, 0.8572], ["Ga", 0.972, 0.2653, 0.5767], ["O", 0.5306, 0.6896, 0.7288], ["O", 0.2368, 0.7747, 0.1376], ["Ga", 0.3043, 0.7619, 0.7933], ["O", 0.2045, 0.6115, 0.3178], ["O", 0.5622, 0.9247, 0.8383]]}, "run_times": ["r²SCAN and HSE06 on the channel's crystal in our DFT code (8 atoms): 227 s on 16 vCPUs (AMD EPYC).", "melt, quench and vibrations of the glass with PET-MAD, 6 runs (123 atoms): 2,205 to 3,035 s each on 4 vCPUs (AMD EPYC).", "r²SCAN relaxation of the glass in our DFT code, 6 runs (123 atoms): 176 to 887 s each on 16 vCPUs (AMD EPYC, Intel Xeon).", "levels of the glass in our DFT code, once with HSE06 and twice with dielectric-dependent PBE0, 6 runs (123 atoms): 501 to 968 s each on 16 vCPUs (AMD EPYC, Intel Xeon).", "melt and quench of the insulator on the channel with PET-MAD, 10 runs (250 atoms): 577 to 1,654 s each on 16 vCPUs (AMD EPYC, Intel Xeon).", "r²SCAN relaxation of the stack in our DFT code, 10 runs (250 atoms): 303 to 751 s each on 16 vCPUs (AMD EPYC, Intel Xeon)."]}